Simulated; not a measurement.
{"formula": "BaCa2MgZn4", "space_group": "R-3m", "property": "orbital make-up of the electronic states", "method": {"name": "r²SCAN, with Löwdin's projections of the states", "program": "our DFT code", "known_error": "In our tests on 61 crystals, our DFT code and VASP agreed within 0.05 eV on a centre and 1 point on a share nine times in ten, but another choice of orbitals often changes a share by 10 to 60% of itself, and typically moves a centre by 0.1 eV, or by 0.3 for an early metal's d and 0.7 for a metal's p."}, "notes": ["Our DFT code projects the states on free atoms' orbitals, made orthogonal by Löwdin's method, and our own script averages over energy, so counts and shares are approximate.", "A shell's centre is the mean energy of the middle 80% of its filled states, over all its element's atoms, and its marks are the means around their 10% and 90% points. Its count includes its share of the bonds, so a formally empty shell has one too.", "In our tests against measurement (in arXiv:1505.05245 and arXiv:2007.11150), r²SCAN put the d states of Zn and Cd 1.6 to 3.2 eV too high.", "Energies are from the Fermi level, and states are counted down to −17 eV. A shell may have gaps between its marks, so its centre is a mean and needn't be a level. Weight in a distant band can pull a mark far out, and the centre too.", "Densities of states are of both spins, and are converged to about 5%, except beside narrow peaks and in dips. Those at the Fermi level are averaged over about 0.1 eV, so beside a steep edge they take in its tail.", "The empty d shells of Ba and Ca are projected on for the shares, and not for the counts.", "The d shells of Ba and Ca are wide enough to take in part of the neighbours' states, so their weight at the Fermi level can be too high.", "These states are calculated without spin–orbit coupling, which would split Ba 5p."], "caution": "Some of these results are doubtful; see the notes after them.", "structure": {"cell": {"a": 5.032, "c": 29.177}, "sites": [["Ba", "3a", 0, 0, 0], ["Ca", "6c", 0, 0, 0.2283], ["Mg", "3b", 0, 0, 0.5], ["Zn", "6c", 0, 0, 0.1186], ["Zn", "6c", 0, 0, 0.4069]], "relaxed_in": "r²SCAN", "starting_structure": "a calculated one from the Alexandria database"}, "values": {"filled_shells": {"Ba 5p": {"electrons_per_atom": 6.0, "centre_eV": -14.04, "lower_mark_eV": -14.1, "upper_mark_eV": -14.0}, "Zn 3d": {"electrons_per_atom": 10.0, "centre_eV": -7.32, "lower_mark_eV": -7.4, "upper_mark_eV": -7.2}}, "states_at_the_fermi_level_per_eV_per_atom": 0.82, "mean_states_per_eV_per_atom_in_ranges_from_the_fermi_level": {"−1.5 to 0 eV": 0.49, "−0.3 to 0 eV": 0.63, "0 to 0.3 eV": 0.74, "0 to 1.5 eV": 0.57}, "shares_at_the_fermi_level_percent": {"Ca 3d": 27, "Ba 5d": 22, "the rest": 51}, "states_at_the_fermi_level_per_eV_per_atom_of_its_element": {"Ba 5d": 1.47, "Ca 3d": 0.88, "Zn 3d": 0.005}}, "ground_state": {"method": "r²SCAN", "program": "our DFT code", "energy_above_hull_meV_per_atom": 126, "magnetic_order": "none"}, "notes_on_the_results": {"notes": ["Within 1.5 eV of the Fermi level the density of states, per eV and atom and averaged over about 0.1 eV, is highest (0.83) at +0.10 eV. Within 1.5 eV of the Fermi level it is lowest (0.25) at −1.35 eV.", "The rest of the states lies in shells that aren't named, such as most elements' outer s, or in no orbital, as between the atoms. At the Fermi level it is so large that the named shells are a poor description. Most metals' empty p shells aren't projected on, so their neighbours' counts and shares take in part of that weight."]}, "run_times": {"this_property": ["Our DFT code, r²SCAN single point with density of states, 2 runs (8 atoms, 8×8×8 k-mesh, 15×15×15 k-mesh for the density of states, spin-polarised): 44 to 48 s each on 16 vCPUs (AMD EPYC).", "Of these, the runs added for the analysis of the shells (methods run: r²SCAN) used 12 vCPU-minutes.", "Of these, the runs added for the analysis of the Fermi level (methods run: r²SCAN) used 13 vCPU-minutes.", "A calculation may also rest on runs that weren't added for it."]}}